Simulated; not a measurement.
{"formula": "Mn3Ni12Sn", "space_group": "P4/mmm", "property": "magnetocrystalline anisotropy and orbital moments", "method": {"name": "r²SCAN with spin–orbit coupling, in the projected form, by second variation, summed by tetrahedra", "program": "dft", "known_error": "On 20 ferromagnetic metals in our tests, given their measured structures and orders, it had the measured easy direction for 16 and the anisotropy constant within a factor of two for 10, but another order can reverse its sign. r²SCAN has no unique form for spins that can tilt. On 60 random magnets with small cells, in the DFT code but with smearing, older PAW data and coarser k-meshes, the spin–orbit part in its multicollinear form, which we trust less, differed from the projected form's by a median of 21%, and had the other sign for 6. In the projected form, second variation came within 10% of self-consistent runs for 56 of the 58 of those that had both."}, "notes": ["These values belong to the calculated collinear order, which may well not be the real one, and another order would have others.", "The anisotropy field is 2K/M, the magnetic hardness is √(K/μ₀M²), and the bound on the energy product is for a coercivity as large as that field.", "The anisotropy is for 0 K, and includes the dipolar energy. We haven't tested the orbital moments against measurements.", "An element's sites are numbered as they come in the structure.", "The remaining notes are on the crystal's structure and ground state.", "r²SCAN can give a metal moments that are too large, or that the real one lacks, and can choose the wrong order."], "caution": "The crystal's structure or ground state is in some doubt; see the notes after the results.", "values": {"anisotropy_constant_MJ_per_m3": 0.092, "anisotropy_energy_meV_per_magnetic_atom": 0.0076, "easy_axis": "c", "direction_is_clear_of_the_k_point_error": true, "anisotropy_field_T": 0.21, "magnetic_hardness_parameter": 0.31, "bound_on_the_energy_product_kJ_per_m3": 149, "spin_magnetisation_T": 1.1, "orbital_moments_μB": {"spins along c": {"Mn1": 0.013, "Mn2": 0.013, "Ni1": 0.039, "Ni2": 0.007, "Ni3": 0.037, "Ni4": 0.039, "Ni5": 0.03}, "spins along a": {"Mn1": 0.012, "Mn2": 0.014, "Ni1": 0.04, "Ni2": 0.018, "Ni3": 0.038, "Ni4": 0.037, "Ni5": 0.026}}}, "structure": {"cell": {"a": 3.6, "c": 14.261}, "sites": [["Mn", "1a", 0, 0, 0], ["Mn", "2g", 0, 0, 0.2441], ["Ni", "1c", 0.5, 0.5, 0], ["Ni", "1d", 0.5, 0.5, 0.5], ["Ni", "2h", 0.5, 0.5, 0.2457], ["Ni", "4i", 0, 0.5, 0.1223], ["Ni", "4i", 0, 0.5, 0.3666], ["Sn", "1b", 0, 0, 0.5]], "relaxed_in": "r²SCAN", "starting_structure": "a calculated one from the Alexandria database"}, "ground_state": {"method": "r²SCAN", "program": "dft", "energy_above_hull_meV_per_atom": 12, "magnetic_order": "ferromagnetic", "kind_of_order_is_decided_in_this_method": false}, "notes_on_the_results": {"notes": ["Spin–orbit coupling is added to the collinear state by second variation. In r²SCAN the spin moments within atomic spheres are Mn1 3.55, Mn2 3.56, Ni1 0.75, Ni2 0.25, Ni3 0.74, Ni4 0.75, Ni5 0.52 μB. The magnetic atoms are taken to be those of Mn1, Mn2, Ni1, Ni3, Ni4 and Ni5.", "The easy axis is c. Spins at right angles to it, along a, cost 0.0076 meV per magnetic atom more, so K = 0.092 MJ/m³, to within about 0.017 from the k-points and how they are summed.", "In meV per magnetic atom, the energy along a less that along c is made of +0.0141 from spin–orbit coupling in second variation with smearing, +0.0024 from removing the smearing and −0.0089 from the dipolar fields between the atoms (without a sample's shape). Half the change in each element's spin–orbit energy is Mn +0.0011, Ni +0.0141, Sn −0.0015. That splits what two elements cause together equally between them, and would add up to the first part if second order were exact.", "Orbital moments are means over a site's atoms, projected on orthogonalised (Löwdin) atomic orbitals, in second variation, and positive where parallel to the atom's spin.", "The dipolar part is summed over the spin density of the run without spin–orbit coupling. It leaves out each atom's field on itself, taking an atom to be all the points that lie nearest to it.", "In its projected form, r²SCAN sees the spin density only along the direction that is being tested, so a tilt of the spins away from that direction has no exchange field.", "The finest k-mesh has 2,904 points. The directions' energies are summed on it by tetrahedra, which have no smearing but converge more slowly with the k-mesh. The density, the spin and orbital moments and the elements' shares have a Gaussian smearing of 0.1 eV. The PAW data and the cutoff, of 528 eV, are the defaults of the DFT code.", "The remaining notes are on the crystal's structure and ground state.", "The magnetic order is undecided, since the lowest states are too close to rank with confidence."]}, "run_times": {"this_property": ["r²SCAN single point (16 atoms, 363 k-points, spin-polarised): 48 s on 8 vCPUs (Intel Xeon).", "NumPy and SciPy, dipolar sum over the spin density: 10 s on 8 vCPUs (Intel Xeon).", "r²SCAN single point with force-theorem magnetic anisotropy, continued from the converged state (16 atoms, 363 k-points, 2,904-point k-mesh for the non-self-consistent bands, spin-polarised): 16 min on 8 vCPUs (Intel Xeon).", "Together these used 2.2 vCPU-hours."]}}